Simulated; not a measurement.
{"title": "Dissociative adsorption, on bare Cu(100): SiH₄ dissociates at its bond to H", "sort": "dissociative adsorption", "process": "Steps of this sort occur in chemical vapour and atomic layer deposition. These molecules and this surface are one of many combinations that were calculated for comparison, and need not be a working process.", "equation": "SiH₄ → SiH₃* + H*", "notation": "A star marks what is bound to the surface.", "surface": "bare Cu(100)", "molecules": ["SiH₄, silane"], "series": [{"series": "on several surfaces: SiH₄ dissociates at its bond to H", "what_changes": "the surface", "here": "bare Cu(100)"}], "method": {"slab": "The slab was cut from the bulk crystal, with 4 atomic layers. The lowest 2 are held at the bulk's places. The cell has r²SCAN+rVV10's own lattice constants. For this record DFT relaxed all but the 32 held atoms of the slab's 64 (Cu₆₄), in a periodic cell of 10.07 by 10.07 Å at 90° (1.01 nm²) that is 22.5 Å high.", "dft": "Plane-wave PAW DFT in our DFT code, with a cutoff of 510 eV (around which the plane waves fade out), a 4×4 mesh of k-points shifted from Γ by 0.5 and 0.5 of a step, Gaussian smearing of 0.2 eV and a dipole correction. Each gas is one molecule in a box, at the same cutoff. Structures were converged on r²SCAN+rVV10's own forces, to 0.03 eV/Å unless a doubt says otherwise, by our optimiser, in which a learned potential only chooses the next point. Each energy is then a single point with a search for lower electronic states, magnetic ones included. The values in rev-vdW-DF2 and RPBE are such single points on r²SCAN+rVV10's structures, and not those methods' own minima or saddles. RPBE has no dispersion term, so can put a state that dispersion binds, as it does a large adsorbed molecule, far too high.", "search": "Paths were searched with the potential PET-MAD (PET-MAD-S 1.6, learned from r²SCAN without spin), with D3(BJ) added. From 8 choices of reacting atoms it relaxed 210 poses with the bonds half made, tried to climb from 32 of them to saddles, and drove the bonds from 20 other starts, and found 37 paths, repeats included. The choices were of these sorts: over one Cu atom; with the molecule's Si brought to a Cu atom bonded to eight Cu, and its H to a Cu atom bonded to eight Cu; with only the ligand brought to a Cu atom bonded to eight Cu. A second learned potential made 164 further searches for saddles and relaxed 200 poses of the adsorbed gas. 9 of the lowest paths were then tried in DFT. The record gives one that runs downhill from the gas if there is one, and otherwise the lowest, preferring those without side reactions. A lower path, or another reaction altogether, may exist. Any barrier between the gas and the path's start wasn't searched for in DFT.", "zero_point_terms": "They are harmonic, from the vibrations of 7 atoms at and around the reacting bonds, with all the others held. Each is for r²SCAN+rVV10's own states, and needn't suit a method whose value is between others.", "warnings": "The optimiser's points go through the program's interface for dynamics, which can warn of a trajectory's energy whenever the search jumps to an unrelated structure. A real change of electronic state at a given structure shows against its single point, and is then listed as a doubt."}, "known_errors": ["This sort of step missed our check against measurements. Against 10 barriers from the gas to the dissociation of H₂, CH₄ and NH₃ on elemental metals, derived from experiments, r²SCAN+rVV10 was off by 0.34 eV on average (55% of their mean size), and too low in 9. Of 24 differences over 0.3 eV between those cases, r²SCAN+rVV10 had the right sign in 24, and was off by 0.26 eV (35%) on average. Most of the references are for a rigid face, where ours relaxes. That of H₂ on Ru is on the way in from the gas, where ours is a later saddle. No precursor was checked.", "In 97 random steps of this kind, searched with one potential, a second search with twice the tries found a path more than 0.1 eV lower, or one with no barrier, in 16, where barriers averaged 0.9 eV. Three slower ones hadn't ended, and neither search can find a mechanism that wasn't among its routes.", "On our structures, mostly of non-metals, VASP's single points repeated 133 of r²SCAN+rVV10's barriers to 0.008 eV on average (1% of their mean size), and 159 reaction energies to 0.012 eV (1%). A finer k-mesh moved such values by under 0.01 eV on average (under 1%), and by 0.17 eV at most.", "Energies are electronic ones, extrapolated to no smearing, with no zero-point, thermal or entropy terms and no spin–orbit coupling. They hold for this slab and coverage, and the slab's size wasn't varied for this case."], "reacting_bonds": {"site_and_mechanism": "with the molecule's Si brought to a Cu atom bonded to eight Cu, and its H to a Cu atom bonded to eight Cu (as the search began, since a pair that it drew together doesn't meet on the path)", "bonds_to_break": ["Si65–H66"], "pairs_that_the_search_drew_together": ["Si65–Cu64", "H66–Cu52"]}, "outcome": "No barrier was found along this path. DFT followed it downhill to the reacted state. It starts 0.22 eV below the reactants apart, with the gas's nearest atom 3.4 Å from one of the surface's. The gas can also stay whole, as the adsorbed complex, and the barrier from that is unknown.", "values": [{"quantity": "barrier from the path's start to its end", "definition": "No saddle was found, in r²SCAN+rVV10. The other methods didn't test that.", "eV": {"r²SCAN+rVV10": 0.0}}, {"quantity": "adsorption energy", "definition": "The energy of the adsorbed complex less that of the reactants apart. It's negative where the gas binds, before it reacts. Only places near the reacting sites were searched.", "eV": {"r²SCAN+rVV10": -0.78, "rev-vdW-DF2": -0.39, "RPBE": 0.19}, "agreement": "The slab's 2 methods with dispersion agree on the sign, and span 0.39 eV, or 50% of r²SCAN+rVV10's value. RPBE, without dispersion, has the opposite sign to r²SCAN+rVV10.", "zero_point_term_to_add_eV": {"r²SCAN+rVV10": -0.01}}, {"quantity": "reaction energy", "definition": "The energy of the path's end less that of the reactants apart. It's negative where the step releases energy. The product is the minimum in which this path ends, and may not be the lowest.", "eV": {"r²SCAN+rVV10": -1.33, "rev-vdW-DF2": -0.8, "RPBE": -0.14}, "agreement": "The slab's 2 methods with dispersion agree on the sign, and span 0.53 eV, or 40% of r²SCAN+rVV10's value. RPBE, without dispersion, has the same sign as r²SCAN+rVV10.", "zero_point_term_to_add_eV": {"r²SCAN+rVV10": -0.08}}, {"quantity": "reaction energy to the lowest product found", "definition": "The same equation's energy, to the lowest product of a separate search over sites and conformers, which a learned potential proposed and DFT relaxed. No path to that product was calculated. This case's series take this value. Its route or site, before it relaxed: over one Cu atom. In it Si65 is bonded to H69, H66, H68, Cu61, Cu49, Cu64 and Cu52; H67 is bonded to nothing.", "eV": {"r²SCAN+rVV10": -1.47, "rev-vdW-DF2": -0.92, "RPBE": -0.27}, "agreement": "The slab's 2 methods with dispersion agree on the sign, and span 0.55 eV, or 37% of r²SCAN+rVV10's value. RPBE, without dispersion, has the same sign as r²SCAN+rVV10."}], "states": {"about": "All of these are r²SCAN+rVV10's, unless a key names another method. An atom's number is its place in the cell, and a bonded neighbour is any atom within about 1.3 times the sum of the covalent radii, which at a saddle can be a mere contact. Energies count from the surface before the step, with any arriving gas far away. Stiff vibrations are the harmonic ones above 1300 cm⁻¹, of the atoms around the reacting bonds alone. Where a molecule has no bound empty level, its LUMO is a state of its box. A d band's centre is taken from 10 eV below the Fermi level to 5 eV above. The dipole is the whole cell's, and is positive where its positive end is on top.", "in_order": [{"state": "the surface before the step", "is": "a minimum", "bonded_neighbours_Å": {"Cu52": "8 Cu at 2.49 to 2.52", "Cu64": "8 Cu at 2.49 to 2.52"}, "bader_charges_e": {"Cu52": -0.02, "Cu64": -0.02}, "work_function_eV": 4.66, "d_band_centres_from_the_fermi_level_eV": {"Cu52": -2.52, "Cu64": -2.52}, "dipole_e_Å": 0.01}, {"state": "the arriving gas", "is": "a molecule of SiH₄", "lengths_Å": {"Si65–H66": 1.48}, "stiff_vibrations_per_cm": [2237, 2242, 2242, 2244], "bonded_neighbours_Å": {"Si65": "H66 1.48, H68 1.48, H67 1.48, H69 1.48", "H66": "Si65 1.48"}, "bader_charges_e": {"Si65": 2.77, "H66": -0.69}, "homo_lumo_gap_eV": {"r²SCAN+rVV10": 8.81}}, {"state": "the adsorbed complex", "is": "a minimum off the path, the lowest that was found with the gas whole, which may lie at another site", "energy_eV": -0.78, "lengths_Å": {"Si65–H66": 1.49, "Si65–Cu52": 2.35, "Si65–Cu49": 2.35}, "stiff_vibrations_per_cm": [1450, 1476, 2190, 2194], "bonded_neighbours_Å": {"Cu49": "H69 1.60, Si65 2.35, 8 Cu at 2.51 to 2.56", "Cu52": "H67 1.60, Si65 2.35, 8 Cu at 2.51 to 2.56", "Si65": "H68 1.49, H66 1.49, H69 1.69, H67 1.69, Cu52 2.35, Cu49 2.35", "H66": "Si65 1.49"}, "bader_charges_e": {"Cu49": 0.02, "Cu52": 0.02, "Si65": 2.31, "H66": -0.68, "sum over the atoms from the gas": -0.11}, "work_function_eV": 4.52, "dipole_e_Å": 0.07, "other_bonds_since_the_reactants": "Cu49–Si65, Cu49–H69, Cu52–Si65 and Cu52–H67 formed"}, {"state": "the path's start", "is": "no minimum, but the point from which DFT's free relaxation began, as the potential's search placed it", "energy_eV": -0.22, "lengths_Å": {"Si65–H66": 1.49, "Si65–Cu64": 4.24, "H66–Cu52": 4.13}}, {"state": "the path's end", "is": "a minimum", "energy_eV": -1.33, "lengths_Å": {"Si65–H66": 3.09, "Si65–Cu64": 2.35, "H66–Cu52": 4.29}, "stiff_vibrations_per_cm": [1531, 1535, 2176], "bonded_neighbours_Å": {"Cu52": "H69 1.68, Si65 2.35, 8 Cu at 2.45 to 2.75", "Cu64": "H68 1.68, Si65 2.35, 8 Cu at 2.45 to 2.75", "Si65": "H67 1.49, H69 1.61, H68 1.61, Cu52 2.35, Cu64 2.35, Cu61 2.47, Cu49 2.48", "H66": "Cu62 1.75, Cu50 1.75"}, "bader_charges_e": {"Cu52": 0.07, "Cu64": 0.07, "Si65": 1.72, "H66": -0.28, "sum over the atoms from the gas": -0.39}, "work_function_eV": 4.54, "dipole_e_Å": 0.06, "other_bonds_since_the_reactants": "Cu49–Si65, Cu50–H66, Cu52–Si65, Cu52–H69, Cu61–Si65, Cu62–H66 and Cu64–H68 formed"}]}, "structures": {"about": "Positions in Å of the reacting groups and the atoms that hold them, with the vacuum along +z. The slab is periodic in its plane, so two bonded atoms may be printed a cell apart. The minima and saddles are r²SCAN+rVV10's.", "the path's start": "Cu49 5.04 5.04 11.32; Cu50 5.04 7.55 11.31; Cu52 5.03 2.52 11.33; Cu61 2.52 5.03 11.32; Cu62 2.52 7.55 11.31; Cu64 2.52 2.52 11.32; Si65 3.92 3.56 15.18; H66 4.18 4.90 14.59; H67 3.99 3.65 16.66; H68 2.57 3.10 14.78; H69 4.93 2.60 14.69", "the path's end": "Cu49 5.01 5.06 11.41; Cu50 5.02 7.55 11.33; Cu52 5.15 2.49 11.42; Cu61 2.56 5.06 11.41; Cu62 2.53 7.56 11.33; Cu64 2.40 2.49 11.42; Si65 3.78 3.59 12.98; H66 3.77 6.51 11.99; H67 3.78 4.06 14.39; H68 2.61 2.48 13.09; H69 4.94 2.48 13.08"}, "run_times": ["search for the step's paths with the learned potential PET-MAD and D3(BJ) (69 atoms): 955 s on 16 vCPUs (Intel Xeon).", "first guesses at the step's saddles with the learned potential PET-MAD and D3(BJ) (69 atoms): 310 s on 16 vCPUs (AMD EPYC).", "searches for saddles and their ends with a learned potential, and not DFT, 3 runs (69 atoms): 12 to 55 s each on one shared H100.", "turning groups about their bonds, with no energies: 2 s on 4 vCPUs (Intel Xeon).", "relaxations with a learned potential, and not DFT, 2 runs (69 atoms): 14 to 15 s each on one shared H100.", "checks of the proposed structures with the learned potential PET-MAD and D3(BJ), 2 runs (69 atoms): 20 to 87 s each on 8 vCPUs (AMD EPYC, Intel Xeon).", "r²SCAN+rVV10 relaxation in our DFT code, with the learned potential PET-MAD choosing the steps, 8 runs (64 to 69 atoms): 81 to 365 s each on 16 vCPUs (AMD EPYC).", "r²SCAN+rVV10 single point in our DFT code, with a search for lower electronic states, 10 runs (64 to 69 atoms): 419 to 1,337 s each on 16 vCPUs (AMD EPYC, AMD EPYC 9755, Intel Xeon, Intel Xeon 6975P-C, Intel Xeon Platinum 8488C).", "r²SCAN+rVV10 relaxation of a molecule in our DFT code, with the learned potential PET-MAD choosing the steps (5 atoms): 16 s on 8 vCPUs (AMD EPYC).", "r²SCAN+rVV10 single point of a molecule in our DFT code, with a search for lower electronic states (5 atoms): 19 s on 8 vCPUs (AMD EPYC).", "r²SCAN+rVV10 search for saddles and their ends in our DFT code, with the learned potential PET-MAD choosing the steps (69 atoms): 25,192 s on 16 vCPUs (AMD EPYC).", "search for the lowest product with the learned potential PET-MAD and D3(BJ) (69 atoms): 201 s on 16 vCPUs (Intel Xeon).", "rev-vdW-DF2 single point in our DFT code, with a search for lower electronic states, 2 runs (64 to 69 atoms): 238 to 298 s each on 16 vCPUs (AMD EPYC).", "RPBE single point in our DFT code, with a search for lower electronic states, 2 runs (64 to 69 atoms): 274 to 539 s each on 16 vCPUs (AMD EPYC, AMD EPYC 9755).", "rev-vdW-DF2 single point of a molecule in our DFT code, with a search for lower electronic states (5 atoms): 16 s on 8 vCPUs (AMD EPYC).", "RPBE single point of a molecule in our DFT code, with a search for lower electronic states (5 atoms): 9 s on 8 vCPUs (AMD EPYC).", "rev-vdW-DF2 single points on 2 structures in our DFT code, with a search for lower electronic states (69 atoms): 787 s on 16 vCPUs (Intel Xeon 6975P-C).", "RPBE single points on 2 structures in our DFT code, with a search for lower electronic states (69 atoms): 932 s on 16 vCPUs (AMD EPYC 9755).", "r²SCAN+rVV10 force constants by finite differences in our DFT code, 3 runs (64 to 69 atoms): 471 to 3,123 s each on 16 vCPUs (AMD EPYC 9755, Intel Xeon, Intel Xeon Platinum 8488C).", "r²SCAN+rVV10 force constants by finite differences in our DFT code (5 atoms): 67 s on 8 vCPUs (AMD EPYC)."]}